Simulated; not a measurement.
{"material": "amorphous Al₅₈Si₄₂ oxynitride with 18% N", "family": "silicate glasses and oxynitrides", "design": {"base": "Al", "second": "Si", "second_percent": 42, "third": null, "third_percent": 0, "fourth": null, "fourth_percent": 0, "nitrogen": 18}, "nominal_atomic_percent": {"Al": 22.58, "N": 10.99, "O": 50.08, "Si": 16.35}, "method": "One cell of this glass, which learned potentials quenched from the melt and DFT then relaxed. One cell's values scatter about the glass's. Springs kept the hot anions from pairing. So fast a quench leaves more disorder than a real glass has, and the composition may really crystallise or unmix. VASP then calculated the cells in r²SCAN+rVV10 at one k-point, without spin. A cell counts as relaxed if no force is over 0.15 eV/Å. A learned potential proposes how the ions follow a strain or a field, and directions in which it slides are pinned. That can leave one cell's modulus a fifth too high. The moduli are Voigt's averages, an upper bound. Neighbours are counted within 1.32 times the cation's usual distance to its three nearest anions, and their means are over the cations. The mean bond length averages each kind of bond's median. The formation energy is from the elements' crystals and molecules, whose runs had their own cutoff and k-meshes, with no correction. The electrons' responses are plain r²SCAN's. The spectrum is of independent electrons on a finer mesh, with the empty bands raised by HSE06's shift. Tauc's line is fitted where α is 30,000 to 200,000 per cm, and no gap is given where it ends well below the cells' lowest transitions. The index is at 633 nm, from ε∞ in a finite field, with that spectrum's dispersion.", "check_against_measurements": {"summary": "Against measurements on dense films and bulk glasses of oxides and oxynitrides, this method's mean error, and its root-mean-square error in a change, were: density 1% low and 5% (45 cases); Young's modulus 18% low and 21% (29 cases); index 1% high and 3% (34 cases); dielectric constant κ 3% low and 37% (76 cases); Tauc gap 13% low and 23% (31 cases, and 1 with no value). Over amorphous materials of all sorts, they were 1% high and 2% for 50 bond lengths, and 1% high and 13% for 53 coordination numbers. No formation energy or thermal conductivity was compared.", "properties": {"density": {"bar": "met", "least_change_taken_as_resolved": "12%"}, "Young's modulus": {"bar": "missed, with an error in a change of 21% (23% among films), against a bar of 11% and 64% for predicting no change", "least_change_taken_as_resolved": "26%"}, "refractive index": {"bar": "missed, with an error in a change of 4.1% among films, against a bar of 3.5% and 19% for predicting no change", "least_change_taken_as_resolved": "7%"}, "dielectric constant κ": {"bar": "missed, with an error in a change of 37% (45% among films), against a bar of 15% and 90% for predicting no change", "least_change_taken_as_resolved": "57%"}, "Tauc gap": {"bar": "missed, with an error in a change of 23%, against a bar of 9% and 39% for predicting no change", "least_change_taken_as_resolved": "26%"}, "mean bond length": {"bar": "missed, with an error in a change of 2.7% among films, against a bar of 2% and 22% for predicting no change", "least_change_taken_as_resolved": "4%"}, "mean coordination number": {"bar": "missed, with an error in a change of 13% (15% among films), against a bar of 10% and 69% for predicting no change", "least_change_taken_as_resolved": "17%"}}}, "atoms_in_the_cell": {"Al": 23, "N": 11, "O": 50, "Si": 16}, "density_g_per_cm3": 2.904, "youngs_modulus_gpa": 136.068, "mean_coordination": 4.179, "mean_bond_length_angstrom": 1.754, "formation_energy_ev_per_atom": -2.706, "static_dielectric_constant": 7.739, "refractive_index": 1.688, "tauc_gap_ev": 5.696, "bulk_modulus_gpa": 95.542, "shear_modulus_gpa": 53.882, "electronic_dielectric_constant": 2.802, "hse06_gap_between_levels_at_gamma_ev": 4.691, "failures": [], "structure_from_the_learned_potential": {"cubic_cell_side_angstrom": 10.505, "positions_angstrom": {"Al": [[9.369, 0.849, 4.129], [1.062, 5.526, 3.434], [0.46, 9.674, 5.521], [8.106, 3.13, 1.02], [3.579, 6.972, 0.005], [1.672, 5.618, 6.709], [8.462, 2.188, 8.445], [3.068, 2.599, 7.308], [2.076, 4.331, 9.618], [6.861, 2.11, 6.078], [5.853, 2.923, 9.13], [1.973, 0.112, 3.392], [8.518, 7.551, 8.785], [4.556, 0.534, 9.328], [5.348, 6.616, 2.855], [8.724, 6.847, 2.569], [8.558, 5.702, 6.372], [6.565, 7.8, 0.592], [2.604, 7.472, 4.225], [6.695, 2.298, 3.192], [4.747, 9.154, 5.004], [7.028, 5.331, 8.812], [0.004, 1.994, 10.09]], "N": [[9.914, 7.98, 1.68], [7.219, 1.686, 1.612], [1.67, 4.212, 2.397], [9.086, 9.765, 5.323], [9.95, 3.114, 8.747], [1.731, 1.531, 2.179], [8.761, 5.751, 8.249], [2.726, 4.426, 7.88], [7.531, 9.444, 0.759], [3.969, 6.975, 8.692], [1.857, 7.595, 0.099]], "O": [[3.463, 0.581, 0.16], [8.376, 1.04, 7.108], [0.596, 0.387, 9.732], [9.38, 0.148, 2.525], [4.892, 7.457, 1.081], [4.349, 2.138, 8.495], [6.81, 5.64, 6.854], [7.03, 6.996, 9.606], [1.654, 8.735, 4.856], [8.142, 8.926, 7.788], [8.63, 1.264, 9.971], [3.33, 2.485, 5.597], [5.313, 4.672, 8.801], [6.998, 2.871, 7.756], [7.784, 3.869, 2.722], [7.838, 1.755, 4.513], [3.138, 5.189, 0.268], [7.253, 3.859, 10.101], [8.597, 4.294, 5.323], [0.645, 0.616, 4.545], [7.098, 6.648, 1.888], [0.12, 10.014, 7.275], [0.091, 4.905, 6.787], [1.801, 9.39, 2.186], [1.418, 7.047, 7.707], [10.122, 2.876, 3.63], [1.879, 5.948, 4.97], [8.116, 8.441, 3.261], [3.623, 0.072, 4.341], [4.216, 5.285, 2.644], [10.059, 7.949, 9.38], [6.462, 8.937, 5.151], [9.98, 2.905, 1.111], [8.656, 7.156, 5.41], [6.18, 5.994, 4.301], [3.862, 2.982, 1.215], [0.636, 5.408, 9.476], [4.398, 5.526, 6.307], [6.047, 3.556, 5.378], [2.404, 9.372, 8.372], [4.903, 9.484, 8.716], [5.507, 0.959, 5.881], [3.945, 8.514, 6.393], [1.908, 1.368, 7.657], [4.268, 7.853, 3.805], [9.733, 5.483, 3.273], [1.694, 6.976, 2.717], [6.161, 1.134, 9.795], [1.766, 2.72, 10.298], [5.03, 2.052, 3.489]], "Si": [[0.688, 2.836, 2.322], [4.149, 5.473, 7.924], [0.93, 7.177, 9.252], [8.823, 9.288, 1.927], [1.129, 8.089, 1.567], [1.339, 0.066, 8.366], [7.962, 8.524, 4.905], [7.335, 0.618, 0.365], [3.809, 8.548, 7.981], [8.967, 4.065, 3.826], [8.931, 10.045, 7.015], [10.069, 4.701, 8.34], [2.765, 1.81, 0.862], [3.266, 4.399, 1.763], [5.844, 5.138, 5.605], [4.367, 1.52, 4.845]]}}, "structure_relaxed_by_dft": {"cubic_cell_side_angstrom": 10.499, "positions_angstrom": {"Al": [[9.378, 0.873, 4.121], [1.06, 5.523, 3.435], [0.461, 9.674, 5.517], [8.093, 3.144, 1.025], [3.578, 6.963, 0.013], [1.656, 5.621, 6.701], [8.46, 2.185, 8.432], [3.063, 2.596, 7.298], [2.076, 4.326, 9.621], [6.862, 2.12, 6.074], [5.852, 2.926, 9.124], [1.974, 0.101, 3.398], [8.501, 7.555, 8.789], [4.561, 0.542, 9.307], [5.351, 6.61, 2.85], [8.717, 6.834, 2.579], [8.587, 5.696, 6.381], [6.559, 7.796, 0.593], [2.605, 7.469, 4.219], [6.691, 2.3, 3.183], [4.745, 9.141, 4.997], [7.013, 5.334, 8.803], [0.0, 1.989, 10.09]], "N": [[9.914, 7.963, 1.697], [7.21, 1.688, 1.605], [1.671, 4.206, 2.401], [9.08, 9.763, 5.316], [9.956, 3.107, 8.737], [1.721, 1.515, 2.172], [8.755, 5.748, 8.272], [2.714, 4.425, 7.869], [7.534, 9.439, 0.756], [3.958, 6.969, 8.688], [1.86, 7.597, 0.097]], "O": [[3.467, 0.576, 0.144], [8.364, 1.045, 7.095], [0.596, 0.384, 9.733], [9.385, 0.148, 2.526], [4.888, 7.453, 1.089], [4.349, 2.145, 8.481], [6.824, 5.641, 6.854], [7.008, 6.999, 9.595], [1.653, 8.743, 4.831], [8.125, 8.92, 7.779], [8.633, 1.264, 9.959], [3.325, 2.485, 5.589], [5.304, 4.667, 8.792], [6.999, 2.881, 7.751], [7.773, 3.864, 2.729], [7.837, 1.764, 4.508], [3.14, 5.181, 0.273], [7.242, 3.87, 10.101], [8.593, 4.281, 5.336], [0.648, 0.624, 4.548], [7.098, 6.634, 1.882], [0.112, 10.01, 7.274], [0.065, 4.926, 6.786], [1.808, 9.385, 2.183], [1.4, 7.043, 7.701], [10.109, 2.855, 3.629], [1.877, 5.95, 4.97], [8.103, 8.436, 3.256], [3.628, 0.066, 4.341], [4.233, 5.266, 2.65], [10.044, 7.954, 9.381], [6.459, 8.937, 5.159], [9.969, 2.905, 1.114], [8.668, 7.144, 5.398], [6.195, 6.012, 4.3], [3.861, 2.968, 1.214], [0.638, 5.405, 9.484], [4.402, 5.532, 6.304], [6.046, 3.565, 5.377], [2.396, 9.353, 8.362], [4.902, 9.484, 8.694], [5.509, 0.966, 5.882], [3.935, 8.501, 6.381], [1.912, 1.355, 7.646], [4.27, 7.844, 3.798], [9.727, 5.464, 3.27], [1.705, 6.964, 2.713], [6.161, 1.143, 9.782], [1.762, 2.716, 10.293], [5.026, 2.053, 3.484]], "Si": [[0.69, 2.828, 2.321], [4.14, 5.47, 7.919], [0.924, 7.182, 9.252], [8.828, 9.282, 1.926], [1.135, 8.082, 1.566], [1.335, 0.058, 8.364], [7.959, 8.516, 4.9], [7.336, 0.621, 0.362], [3.807, 8.536, 7.972], [8.955, 4.051, 3.835], [8.916, 10.04, 7.003], [10.057, 4.699, 8.352], [2.761, 1.795, 0.861], [3.27, 4.388, 1.771], [5.853, 5.151, 5.603], [4.367, 1.518, 4.842]]}}, "run_times": ["melt and quench on the learned potential PET-MAD-S 1.6 (with VASP's single points, to correct its pressure), 6 runs (100 to 103 atoms): 6,491 to 7,222 s each on 4 vCPUs (AMD EPYC).", "r²SCAN+rVV10 relaxation in VASP, 6 runs (100 to 103 atoms): 167 to 314 s each on 16 vCPUs (AMD EPYC, Intel Xeon).", "r²SCAN response to a field in VASP, 4 runs (100 to 103 atoms): 434 to 927 s each on 16 vCPUs (Intel Xeon).", "r²SCAN+rVV10 force constants in VASP, 4 runs (100 to 103 atoms): 353 to 659 s each on 16 vCPUs (AMD EPYC, Intel Xeon).", "r²SCAN+rVV10 elastic constants in VASP, 6 runs (100 to 103 atoms): 551 to 1,173 s each on 16 vCPUs (AMD EPYC, Intel Xeon).", "HSE06 levels in VASP, 4 runs (100 to 103 atoms): 102 to 161 s each on 16 vCPUs (AMD EPYC, Intel Xeon).", "r²SCAN optical spectrum in VASP, 4 runs (100 to 103 atoms): 355 to 690 s each on 16 vCPUs (AMD EPYC, Intel Xeon)."]}